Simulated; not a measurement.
{"material": "Pnma GeSe(001) on Pa-3 SrN₂O₆(110)", "family": "junctions of semiconductors and insulators", "design": {"substrate": "SrN2O6", "film": "GeSe", "fit": 1}, "method": "One abrupt interface between two stoichiometric slabs in vacuum, at 0 K, with the film strained to the substrate. Indices are on the axes of each space group's standard setting. Each crystal was relaxed beforehand in r²SCAN+rVV10 in VASP. The learned potential PET-MAD ranked its faces and endings, and with D3 chose the arrangement, and but for magnetic metals and some other magnets set the film's thinning and inner displacements and each slab's far face, which DFT holds as they are. r²SCAN+rVV10 in our DFT code (PAW, 480 eV, dipole correction) relaxed up to 6 Å on each side of the interface, and the same atoms of each slab alone, for up to three pairs of endings. The values are those of the pair with the highest work of separation less the cost of its two cuts, which is the potential's less what the bare slabs gain in DFT. Band edges are those of the unstrained bulk crystals in HSE06, plus any spin–orbit shift from r²SCAN in VASP, lined up by the atoms' potentials in each slab's middle, and followed to the interface along any field there.", "check_against_measurements": {"summary": "The valence offsets were compared with published measurements on 103 pairs, whatever face was measured, and the conduction offsets on 40, many of them derived from measured gaps. They were 0.91 and 0.93 eV off (root mean square). Half of the valence offsets were within 0.38 eV, but 19 missed by over 1 eV, and the worst by 3.9 eV. Sorted afterwards, those with a face that is said to be made neutral by a partly filled plane, or with a warning of a field, did no better than predicting no change, and those with a gap of over 6 eV were about 1.2 eV off. The work and the dipole are unchecked. About a fifth of the library was added after this comparison: most of its magnets, ordered alloys and semimetals, every crystal of over 24 atoms, and those with Pr, Nd or a noble gas.", "properties": {"valence offset": {"bar": "missed, with a mean error in a change of 0.92 eV, against a bar of 0.35 and 1.76 for predicting no change", "least_change_taken_as_resolved": "0.95 eV"}, "conduction offset": {"bar": "missed, with a mean error in a change of 0.70 eV, against a bar of 0.35 and 1.42 for predicting no change", "least_change_taken_as_resolved": "0.95 eV"}}}, "warnings": ["Only those faces of SrN₂O₆ that have small cells were tried, so it may have one of lower energy.", "Nothing tests how far the two crystals would react in time, or whether this interface could be grown. Other faces, endings or oxygen contents can give very different values."], "caution": "Some of these results are doubtful; see the notes after them.", "substrate": {"formula": "SrN2O6", "space_group": "Pa-3", "lattice_lengths_A": [7.684, 7.684, 7.684], "face": "(110)", "cells_in_the_ending": 1, "outer_planes_before_relaxing": "O₃, NO at 0.4 Å, Sr₂N₂O₂ at 1.4 Å, O₂ at 1.6 Å", "on_the_relaxed_bare_face": "each element's outermost atom lies at a depth of 0.0 Å for O, 0.5 Å for N and 2.0 Å for Sr", "hse06_gap_eV": 5.78, "r2scan_rvv10_gap_without_spin_orbit_coupling_eV": 4.31, "spin_orbit_coupling_included": true, "bare_ionisation_energy_eV": 9.17, "bare_electron_affinity_eV": 3.39}, "film": {"formula": "GeSe", "space_group": "Pnma", "lattice_lengths_A": [10.904, 3.785, 4.571], "face": "(001)", "cells_in_the_ending": 1, "outer_planes_before_relaxing": "Ge, Se₂ at 1.8 Å, Ge at 2.3 Å", "on_the_relaxed_bare_face": "each element's outermost atom lies at a depth of 0.0 Å for Ge and 1.2 Å for Se", "note": "The lattice lengths are the unstrained crystal's, and the bare levels the strained film's.", "hse06_gap_eV": 1.33, "r2scan_rvv10_gap_without_spin_orbit_coupling_eV": 1.04, "spin_orbit_coupling_included": true, "bare_ionisation_energy_eV": 4.85, "bare_electron_affinity_eV": 3.52}, "fit": "2 cells of GeSe(001) on 1 of SrN₂O₆(110), with [010] along [001], in 83.5 Å² and 206 atoms; the film is strained by +1.5% and −0.3% in the plane and −0.9% along its normal", "values": {"valence_offset_eV": 3.75, "conduction_offset_eV": -0.7, "work_of_separation_J_per_m2": 0.25, "shortest_distance_across_A": 3.05, "interface_dipole_eV": -0.57, "alignment": "straddling (type I), with the lower conduction edge in GeSe and the higher valence edge in GeSe"}, "standard_errors": {}, "definitions": {"valence_offset_eV": "The film's valence edge less the substrate's.", "conduction_offset_eV": "The film's conduction edge less the substrate's.", "work_of_separation_J_per_m2": "The energy to part the interface into two relaxed slabs, with the film still strained.", "shortest_distance_across_A": "The shortest distance between an atom of the substrate and one of the film.", "interface_dipole_eV": "How far joining raises the film's levels against the substrate's, from where a common vacuum level puts them."}, "search": ["the learned potential PET-MAD, with D3's dispersion, relaxed 32 placings, and has a work of separation of 0.27 J/m² for this one", "SrN₂O₆ ends, before relaxing and in one cell of its face, in O₃, NO at 0.4 Å, Sr₂N₂O₂ at 1.4 Å, O₂ at 1.6 Å", "GeSe ends, before relaxing and in one cell of its face, in Ge, Se₂ at 1.8 Å, Ge at 2.3 Å"], "other_endings": [], "bonding": "shortest distance across 3.05 Å (Ge–O, the film's atom first); contacts within 1.17 times their covalent radii and 0.7 Å of both atoms' shortest: Ge–Sr 1.2 per nm² at 3.28 Å", "structure": {"cell_A": [[7.684, 0.0, 0.0], [0.0, 10.867, 0.0], [0.0, 0.0, 57.6]], "symbols": "O O O O N O O Sr Sr N N O O N O O O O O O O O N O O Sr Sr N N O O N O O O O O O O O N O O Sr Sr N N O O N O O O O O O O O N O O Sr Sr N N O O N O O O O O O O O N O O Sr Sr N N O O N O O O O O O O O N O O Sr Sr N N O O N O O O O O O O O N O O Sr Sr N N O O N O O O O Ge Se Se Ge Ge Se Se Ge Ge Se Se Ge Ge Se Se Ge Ge Se Se Ge Ge Se Se Ge Ge Se Se Ge Ge Se Se Ge Ge Se Se Ge Ge Se Se Ge Ge Se Se Ge Ge Se Se Ge Ge Se Se Ge Ge Se Se Ge Ge Se Se Ge Ge Se Se Ge Ge Se Se Ge Ge Se Se Ge Ge Se Se Ge Ge Se Se Ge", "substrate_atoms": 126, "positions_from_the_learned_potential_A": [[0.9, 1.48, 7.08], [1.01, 3.65, 7.06], [5.48, 4.46, 7.94], [2.03, 6.68, 7.91], [0.66, 2.59, 7.57], [7.68, 2.62, 8.67], [3.64, 7.66, 8.98], [0.04, 5.32, 8.98], [0.0, 0.12, 9.09], [2.54, 7.09, 8.96], [5.05, 3.92, 8.96], [4.09, 3.13, 8.95], [7.23, 8.35, 8.67], [6.41, 8.26, 9.61], [5.63, 4.15, 10.08], [1.93, 6.91, 10.07], [2.09, 9.84, 10.14], [2.19, 1.14, 10.22], [6.14, 7.16, 10.12], [5.85, 9.31, 10.05], [5.92, 1.32, 10.57], [1.72, 4.02, 10.61], [2.64, 0.02, 10.56], [3.62, 10.81, 11.31], [0.17, 5.12, 11.66], [3.85, 2.79, 11.59], [3.81, 8.13, 11.58], [6.42, 1.02, 11.68], [1.19, 4.41, 11.69], [7.46, 0.32, 11.72], [4.02, 5.53, 11.92], [5.04, 5.48, 12.65], [5.9, 1.42, 12.73], [1.7, 4.07, 12.78], [1.76, 7.1, 13.01], [1.64, 9.26, 12.98], [5.48, 4.38, 13.04], [5.61, 6.54, 12.98], [5.52, 9.51, 13.27], [2.1, 1.3, 13.32], [1.2, 8.15, 13.36], [0.17, 8.1, 14.08], [3.67, 2.42, 14.33], [0.0, 0.0, 14.38], [0.0, 5.43, 14.38], [2.65, 1.69, 14.38], [5.04, 9.18, 14.38], [4.01, 8.45, 14.43], [7.52, 2.76, 14.68], [6.49, 2.72, 15.41], [5.59, 9.56, 15.45], [2.17, 1.35, 15.5], [2.1, 4.37, 15.69], [2.17, 6.55, 15.73], [6.01, 1.6, 15.75], [5.94, 3.78, 15.79], [6.01, 6.8, 15.98], [1.74, 9.45, 16.03], [2.65, 5.43, 16.07], [3.67, 5.39, 16.8], [0.17, 10.57, 17.05], [3.84, 8.15, 17.1], [3.84, 2.72, 17.1], [6.49, 6.46, 17.1], [1.2, 9.84, 17.1], [7.52, 5.73, 17.15], [4.01, 0.05, 17.4], [5.04, 0.0, 18.12], [5.94, 6.85, 18.16], [1.68, 9.5, 18.21], [1.74, 1.65, 18.4], [1.68, 3.83, 18.45], [5.52, 9.75, 18.46], [5.59, 1.07, 18.51], [5.52, 4.08, 18.7], [2.1, 6.74, 18.75], [1.2, 2.72, 18.79], [0.17, 2.67, 19.52], [3.67, 7.85, 19.77], [0.0, 5.43, 19.81], [0.0, 0.0, 19.81], [2.65, 7.12, 19.81], [5.04, 3.74, 19.81], [4.01, 3.02, 19.86], [7.52, 8.2, 20.11], [6.49, 8.15, 20.84], [5.59, 4.13, 20.88], [2.18, 6.78, 20.92], [2.1, 9.8, 21.16], [2.21, 1.1, 21.2], [6.03, 7.05, 21.21], [5.93, 9.21, 21.19], [5.97, 1.35, 21.46], [1.78, 4.02, 21.51], [2.65, 10.85, 21.55], [3.66, 10.79, 22.29], [0.22, 5.14, 22.51], [3.84, 2.66, 22.62], [3.87, 8.16, 22.51], [6.48, 1.03, 22.54], [1.25, 4.42, 22.55], [7.53, 0.35, 22.57], [4.04, 5.49, 22.9], [5.03, 5.43, 23.64], [5.95, 1.4, 23.62], [1.74, 4.1, 23.67], [1.78, 7.06, 24.12], [1.55, 9.2, 23.92], [5.49, 4.32, 23.99], [5.58, 6.48, 24.05], [5.75, 9.38, 24.06], [2.14, 1.29, 24.24], [1.28, 8.14, 24.5], [0.48, 8.14, 25.48], [3.6, 2.37, 25.41], [0.01, 0.1, 25.2], [7.67, 5.36, 25.1], [2.65, 1.57, 25.37], [5.06, 9.35, 25.12], [3.98, 8.73, 25.13], [7.63, 2.82, 25.57], [6.85, 2.79, 26.57], [5.47, 9.95, 26.13], [2.17, 1.04, 26.39], [6.54, 1.7, 27.07], [6.45, 3.88, 27.03], [2.64, 1.52, 50.54], [0.72, 0.5, 49.19], [2.63, 3.73, 49.27], [0.72, 8.81, 48.72], [0.71, 3.36, 47.6], [2.64, 9.09, 47.06], [0.71, 5.83, 46.97], [2.63, 0.74, 46.43], [2.63, 6.09, 45.29], [0.71, 0.42, 44.76], [2.63, 3.62, 44.65], [0.71, 8.8, 44.19], [0.72, 3.37, 42.95], [2.64, 9.05, 42.48], [0.71, 5.85, 42.38], [2.63, 0.67, 41.92], [2.63, 6.1, 40.68], [0.71, 0.42, 40.23], [2.63, 3.62, 40.12], [0.71, 8.8, 39.66], [0.72, 3.37, 38.42], [2.64, 9.05, 37.95], [0.71, 5.85, 37.85], [2.63, 0.67, 37.39], [2.63, 6.1, 36.15], [0.71, 0.42, 35.7], [2.63, 3.62, 35.59], [0.71, 8.8, 35.13], [0.72, 3.37, 33.89], [2.64, 9.05, 33.42], [0.7, 5.85, 33.38], [2.62, 0.67, 32.78], [2.62, 6.14, 31.68], [0.72, 0.38, 31.09], [2.64, 3.65, 31.09], [0.76, 8.73, 30.52], [0.75, 3.38, 29.4], [2.62, 9.16, 28.78], [0.72, 5.93, 28.89], [2.69, 6.94, 27.58], [6.48, 1.52, 50.54], [4.56, 0.5, 49.19], [6.47, 3.73, 49.27], [4.56, 8.81, 48.72], [4.55, 3.36, 47.6], [6.48, 9.09, 47.06], [4.55, 5.83, 46.97], [6.48, 0.74, 46.43], [6.47, 6.09, 45.29], [4.56, 0.42, 44.76], [6.48, 3.62, 44.65], [4.56, 8.8, 44.19], [4.56, 3.37, 42.95], [6.48, 9.05, 42.48], [4.56, 5.85, 42.38], [6.48, 0.67, 41.92], [6.47, 6.1, 40.68], [4.56, 0.42, 40.23], [6.48, 3.62, 40.12], [4.56, 8.8, 39.66], [4.56, 3.37, 38.42], [6.48, 9.05, 37.95], [4.56, 5.85, 37.85], [6.48, 0.67, 37.39], [6.47, 6.1, 36.15], [4.56, 0.42, 35.7], [6.48, 3.62, 35.59], [4.56, 8.8, 35.13], [4.56, 3.37, 33.89], [6.48, 9.05, 33.42], [4.56, 5.86, 33.35], [6.48, 0.66, 32.77], [6.48, 6.12, 31.66], [4.54, 0.43, 31.09], [6.49, 3.62, 31.01], [4.52, 8.82, 30.51], [4.56, 3.38, 29.32], [6.51, 9.14, 28.91], [4.52, 5.95, 29.08], [6.37, 6.95, 27.72]], "relaxed_positions_A": [[0.9, 1.48, 7.08], [1.01, 3.65, 7.06], [5.48, 4.46, 7.94], [2.03, 6.68, 7.91], [0.66, 2.59, 7.57], [7.68, 2.62, 8.67], [3.64, 7.66, 8.98], [0.04, 5.32, 8.98], [0.0, 0.12, 9.09], [2.54, 7.09, 8.96], [5.05, 3.92, 8.96], [4.09, 3.13, 8.95], [7.23, 8.35, 8.67], [6.41, 8.26, 9.61], [5.63, 4.15, 10.08], [1.93, 6.91, 10.07], [2.09, 9.84, 10.14], [2.19, 1.14, 10.22], [6.14, 7.16, 10.12], [5.85, 9.31, 10.05], [5.92, 1.32, 10.57], [1.72, 4.02, 10.61], [2.64, 0.02, 10.56], [3.62, 10.81, 11.31], [0.17, 5.12, 11.66], [3.85, 2.79, 11.59], [3.81, 8.13, 11.58], [6.42, 1.02, 11.68], [1.19, 4.41, 11.69], [7.46, 0.32, 11.72], [4.02, 5.53, 11.92], [5.04, 5.48, 12.65], [5.9, 1.42, 12.73], [1.7, 4.07, 12.78], [1.76, 7.1, 13.01], [1.64, 9.26, 12.98], [5.48, 4.38, 13.04], [5.61, 6.54, 12.98], [5.52, 9.51, 13.27], [2.1, 1.3, 13.32], [1.2, 8.15, 13.36], [0.17, 8.1, 14.08], [3.67, 2.42, 14.33], [0.0, 0.0, 14.38], [0.0, 5.43, 14.38], [2.65, 1.69, 14.38], [5.04, 9.18, 14.38], [4.01, 8.45, 14.43], [7.52, 2.76, 14.68], [6.49, 2.72, 15.41], [5.59, 9.56, 15.45], [2.17, 1.35, 15.5], [2.1, 4.37, 15.69], [2.17, 6.55, 15.73], [6.01, 1.6, 15.75], [5.94, 3.78, 15.79], [6.01, 6.8, 15.98], [1.74, 9.45, 16.03], [2.65, 5.43, 16.07], [3.67, 5.39, 16.8], [0.17, 10.57, 17.05], [3.84, 8.15, 17.1], [3.84, 2.72, 17.1], [6.49, 6.46, 17.1], [1.2, 9.84, 17.1], [7.52, 5.73, 17.15], [4.01, 0.05, 17.4], [5.04, 0.0, 18.12], [5.94, 6.85, 18.16], [1.68, 9.5, 18.21], [1.74, 1.65, 18.4], [1.68, 3.83, 18.45], [5.52, 9.75, 18.46], [5.59, 1.07, 18.51], [5.52, 4.08, 18.7], [2.1, 6.74, 18.75], [1.2, 2.72, 18.79], [0.17, 2.67, 19.52], [3.67, 7.85, 19.77], [0.0, 5.43, 19.81], [0.0, 0.0, 19.81], [2.65, 7.12, 19.81], [5.04, 3.74, 19.81], [4.01, 3.02, 19.86], [7.52, 8.2, 20.11], [6.49, 8.15, 20.84], [5.59, 4.13, 20.88], [2.17, 6.78, 20.92], [2.09, 9.8, 21.14], [2.2, 1.1, 21.18], [6.03, 7.04, 21.2], [5.92, 9.21, 21.19], [5.97, 1.35, 21.43], [1.76, 4.02, 21.49], [2.65, 10.85, 21.53], [3.66, 10.78, 22.26], [0.21, 5.14, 22.5], [3.83, 2.67, 22.62], [3.86, 8.15, 22.54], [6.48, 1.03, 22.52], [1.24, 4.43, 22.55], [7.53, 0.34, 22.54], [4.04, 5.47, 22.88], [5.03, 5.43, 23.62], [5.95, 1.39, 23.59], [1.73, 4.12, 23.66], [1.77, 7.06, 24.04], [1.55, 9.21, 23.89], [5.51, 4.32, 23.97], [5.58, 6.49, 24.02], [5.74, 9.39, 24.03], [2.11, 1.29, 24.17], [1.25, 8.14, 24.44], [0.44, 8.12, 25.4], [3.65, 2.33, 25.29], [0.0, 0.1, 25.2], [7.67, 5.38, 25.16], [2.67, 1.57, 25.29], [5.04, 9.38, 25.09], [3.95, 8.75, 25.09], [7.63, 2.81, 25.51], [6.83, 2.78, 26.5], [5.43, 9.99, 26.1], [2.19, 1.08, 26.33], [6.51, 1.69, 26.99], [6.41, 3.87, 26.96], [2.63, 1.52, 50.49], [0.71, 0.51, 49.14], [2.62, 3.74, 49.22], [0.71, 8.82, 48.67], [0.7, 3.37, 47.55], [2.63, 9.1, 47.01], [0.7, 5.84, 46.92], [2.63, 0.75, 46.38], [2.62, 6.1, 45.24], [0.71, 0.43, 44.71], [2.63, 3.62, 44.6], [0.71, 8.81, 44.13], [0.71, 3.38, 42.9], [2.63, 9.05, 42.43], [0.71, 5.86, 42.33], [2.63, 0.67, 41.87], [2.62, 6.1, 40.63], [0.71, 0.43, 40.18], [2.63, 3.62, 40.07], [0.71, 8.81, 39.6], [0.71, 3.38, 38.37], [2.63, 9.05, 37.9], [0.71, 5.86, 37.8], [2.63, 0.67, 37.34], [2.62, 6.1, 36.1], [0.71, 0.43, 35.65], [2.63, 3.62, 35.54], [0.71, 8.81, 35.07], [0.71, 3.38, 33.84], [2.63, 9.05, 33.37], [0.69, 5.86, 33.31], [2.63, 0.67, 32.74], [2.61, 6.17, 31.62], [0.72, 0.37, 31.04], [2.63, 3.63, 31.06], [0.76, 8.73, 30.51], [0.75, 3.31, 29.37], [2.62, 9.16, 28.75], [0.71, 5.91, 28.82], [2.69, 6.93, 27.55], [6.47, 1.52, 50.49], [4.55, 0.51, 49.14], [6.46, 3.74, 49.22], [4.55, 8.82, 48.67], [4.54, 3.37, 47.55], [6.47, 9.1, 47.01], [4.54, 5.84, 46.92], [6.47, 0.75, 46.38], [6.46, 6.1, 45.24], [4.55, 0.43, 44.71], [6.47, 3.62, 44.6], [4.55, 8.81, 44.13], [4.55, 3.38, 42.9], [6.47, 9.05, 42.43], [4.55, 5.86, 42.33], [6.47, 0.67, 41.87], [6.47, 6.1, 40.63], [4.55, 0.43, 40.18], [6.47, 3.62, 40.07], [4.55, 8.81, 39.6], [4.55, 3.38, 38.37], [6.47, 9.05, 37.9], [4.55, 5.86, 37.8], [6.47, 0.67, 37.34], [6.47, 6.1, 36.1], [4.55, 0.43, 35.65], [6.47, 3.62, 35.54], [4.55, 8.81, 35.07], [4.55, 3.38, 33.84], [6.47, 9.05, 33.37], [4.55, 5.87, 33.28], [6.48, 0.67, 32.73], [6.47, 6.15, 31.61], [4.55, 0.42, 31.02], [6.47, 3.61, 30.99], [4.52, 8.82, 30.5], [4.54, 3.34, 29.3], [6.51, 9.15, 28.87], [4.49, 5.95, 29.08], [6.33, 6.96, 27.7]], "largest_force_eV_per_A": 0.245}, "notes_on_the_results": {"warnings": ["The calculated cell of GeSe differs in shape from its measured one by over 5%, so the fit and the strains may not be the real crystal's."]}, "run_times": ["structure search with the learned potential PET-MAD and D3 (206 atoms): 1,349 s on 16 vCPUs (Intel Xeon).", "r²SCAN+rVV10 potentials and edges of a bulk crystal in our DFT code, 2 runs (8 to 36 atoms): 6 to 7 s each on 16 vCPUs (AMD EPYC).", "HSE06 band edges of a bulk crystal in our DFT code (36 atoms): 16 s on 60 vCPUs (AMD EPYC).", "HSE06 band edges of a bulk crystal in our DFT code (8 atoms): 10 s on 16 vCPUs (AMD EPYC).", "r²SCAN+rVV10 relaxation of a slab in our DFT code, 3 runs (80 to 206 atoms): 115 to 815 s each on 16 vCPUs (AMD EPYC, Intel Xeon).", "r²SCAN+rVV10 single point of a slab in our DFT code, 3 runs (80 to 206 atoms): 44 to 295 s each on 16 vCPUs (AMD EPYC)."]}